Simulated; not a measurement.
{"formula": "KLiV2O6", "space_group": "C2/c", "property": "relaxed structure and formation energy", "method": {"name": "r²SCAN", "program": "dft", "known_error": "On oxides and halides in our tests, it missed measured formation enthalpies by 0.07 eV per atom and volumes by 1% on average. Its competing phases and elements may have used any of our builds. Put on one zero, their energies agreed within 0.13 meV per atom in nine of ten, but about one magnetic run in fifty ended in another state."}, "notes": ["A learned potential took the relaxation's first steps, and DFT finished it. No distortion of lower symmetry was looked for, except any that an order of spins or orbitals brings, so the crystal may be unstable against one.", "The hull is built from a list of measured and predicted phases of these elements, in the same method. Most of those were relaxed by a learned potential and then loosely by DFT, which in a few left the potential's cell as it was.", "In our tests the cohesive energies of 22 transition metals missed by 0.4 eV per atom on average, and a compound carries its elements' errors in proportion.", "A label such as O1 counts that element's sites, in the structure's order.", "The formation energy is relative to bcc K, bcc Li, bcc V and O₂ molecules.", "Our list of phases has no other structure of this formula, so none was compared.", "In a chromate or an alkali metal's vanadate, the gap in r²SCAN can be too wide, as four were by 15 to 23% in our tests."], "values": {"formation_energy_eV_per_atom": -2.528, "energy_above_hull_meV_per_atom": 19, "cohesive_energy_eV_per_atom": 5.41, "band_gap_eV": 3.38, "gap_is_direct": false, "least_direct_gap_eV": 3.43, "density_g_per_cm3": 2.65, "volume_Å3_per_atom": 15.28, "magnetic_order": "none", "dimensions_of_bonding": 3, "is_polar": false, "nearest_neighbours_Å": {"V–O": 1.64, "Li–O": 1.94, "K–O": 2.66}, "neighbours": {"K": "6 O (2 at 2.66, 2 at 2.68 and 2 at 2.80 Å) [2 more O at 3.51 Å]", "Li": "4 O (2 at 1.94 and 2 at 1.98 Å) [LiO₄, with angles of 97, 101, 112 and 129°]", "V": "4 O at 1.64 to 1.80 Å [VO₄ tetrahedron, angles 106 to 113°]", "O1": "1 V at 1.64 Å, 1 Li at 1.94 Å and 1 K at 2.68 Å", "O2": "1 V at 1.66 Å, 1 Li at 1.98 Å and 2 K at 2.66 and 2.80 Å", "O3": "2 V at 1.78 and 1.80 Å (145° apart)"}, "shortest_distances_of_other_pairs_Å": {"K–Li": 3.16, "Li–V": 3.36, "V–V": 3.42, "K–V": 3.72, "K–K": 3.8}, "lowest_mixture_of_other_formulas": [{"formula": "K3V5O14", "space_group": "P31m", "share_of_atoms": 0.733, "formation_energy_eV_per_atom": -2.544, "structure_is_from": "the Materials Project"}, {"formula": "Li3VO4", "space_group": "Pmn2_1", "share_of_atoms": 0.267, "formation_energy_eV_per_atom": -2.554, "structure_is_from": "the Materials Project"}], "energy_above_that_mixture_meV_per_atom": 19}, "structure": {"cell": {"a": 10.039, "b": 11.16, "c": 5.823, "beta": 110.45}, "sites": [["K", "4e", 0, 0.1096, 0.25], ["Li", "4e", 0, 0.7795, 0.25], ["V", "8f", 0.183, 0.4199, 0.1745], ["O", "8f", 0.0993, 0.2947, 0.0654], ["O", "8f", 0.1432, 0.1035, 0.7295], ["O", "8f", 0.1438, 0.4702, 0.4382]], "relaxed_in": "r²SCAN", "before_relaxation": {"source": "a calculated one from the Alexandria database", "space_group": "C2/c", "cell": {"a": 10.515, "b": 11.287, "c": 5.984, "beta": 111.7}, "sites": [["K", "4e", 0, 0.1128, 0.25], ["Li", "4e", 0, 0.7793, 0.25], ["V", "8f", 0.1893, 0.4195, 0.1709], ["O", "8f", 0.1027, 0.2939, 0.0669], ["O", "8f", 0.1402, 0.1061, 0.7259], ["O", "8f", 0.1514, 0.475, 0.427]]}}, "notes_on_the_results": {"notes": ["Through its 4 O, Li shares corners with 4 V. Through its 4 O, V shares corners with 2 Li and 2 V (V–O–V 145°). That count leaves out K.", "No moments survive from a start with parallel spins.", "The band gap is indirect, from a point near k = (0.59, 0, 0.3) to a point near k = (0.75, 0, −0.1). The least direct gap lies at a point near k = (0.09, 1, −0.14). Here k is in the reciprocal axes of the conventional cell."]}, "run_times": {"relaxation_and_ground_state": ["The learned potential PET-OMat, first guess at the structure, which DFT may not use (20 atoms): 8 s on 4 vCPUs (Intel Xeon).", "r²SCAN single point (20 atoms, 36 k-points, spin-polarised): 22 s on 4 vCPUs (Intel Xeon).", "r²SCAN single point (20 atoms, 120 k-points): 10 s on 16 vCPUs (Intel Xeon).", "r²SCAN relaxation (20 atoms, 36 k-points, 7 steps): 13 s on 16 vCPUs (Intel Xeon).", "r²SCAN single point with band energies, 2 runs (20 atoms, 36 k-points): 6 s (bands at 89 k-points) and 9 s (bands at 36 k-points) on 16 vCPUs.", "r²SCAN single point with band energies (20 atoms, 36 k-points, bands at 10 k-points): 14 s on 4 vCPUs (Intel Xeon).", "Together these used 13 vCPU-minutes."]}}